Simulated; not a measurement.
{"material": "amorphous Y₀.₈B₀.₂O₁.₅ on GaN", "family": "amorphous insulators on GaN and silicon carbide", "design": {"channel": "GaN", "host": "Y", "guest": "B", "share": 0.2, "nitrogen": 0}, "what": "one cell of amorphous Y₀.₈B₀.₂O₁.₅", "formula": "Y32B8O60", "method": "Quenched from the melt with the learned potential PET-MAD, which also gave the vibrations, and relaxed with its cell in r²SCAN (our DFT code). The gap with vibrations is from one snapshot, so its difference from the gap at rest is noisy. A gap is at Γ. It passes over one filled level for every 20 anions, and up to as many empty ones that are spread over fewer than ten atoms. The optical permittivity is from r²SCAN in VASP.", "check_against_measurements": {"summary": "Barriers for holes were compared with 18 photoemission values from three groups, mostly of simple oxides on GaN. A change of insulator within one group's values was 0.63 eV off, against 1.03 eV for predicting no change, but among the metal oxides alone it was hardly better than predicting no change. Barriers for electrons failed the same check (1.6 eV off, no better than no change), and oxynitrides, the interface's own dipole and the other properties are unchecked.", "properties": {"barrier for holes": {"bar": "missed, with an error in a change of 0.63 eV, where 0.5 was allowed and predicting no change gives 1.03", "least_change_taken_as_resolved": "0.65 eV"}}, "failed": {"barrier for electrons": "an error in a change of 1.63 eV, against a bar of 0.50 and 1.60 for predicting no change"}}, "known_limit": "Against 12 measured cases on GaN and SiC, ten of this method's conduction edges were within about 0.8 eV, as often high as low. MgO's was about 3 eV too low, and that of an oxide of Al and Ti 1.5 eV too high. So a change in the barrier for electrons between insulators was no better than predicting none.", "caveats": ["By our own rule, a cell is partly crystallised if its cations' strongest Bragg peak is over half a perfect crystal's. Glassy ones have 0.15 to 0.4 of it, and some lie between.", "The hybrid's gaps of these glasses can miss those of real films by about 2 eV either way. Silica's is 9.9 eV against a measured 8.9 (Afanas'ev and Stesmans, 2000), and MgO's barriers on GaN are 2.3 eV for holes and 0.1 for electrons, against a measured 1.2 and 2.8 (Supardan and colleagues, 2019)."], "quench_ps": 13.8, "partly_crystallised": false, "density_g_cm3": 4.651, "optical_permittivity_zz": 3.48, "gap_ev": {"r2scan": 4.278, "hse06": 5.275, "dielectric_dependent_pbe0": 6.348, "dielectric_dependent_pbe0_with_vibrations": 5.98}, "cations": {"B": {"anions_around": 3.0, "median_bond_angstrom": 1.376}, "Y": {"anions_around": 6.438, "median_bond_angstrom": 2.303}}, "largest_force_left_ev_angstrom": 0.051, "structure_from_learned_potential": {"lattice_angstrom": [[11.202, 0.0, 0.0], [0.0, 11.202, 0.0], [0.0, 0.0, 11.202]], "sites_fractional": [["Y", 0.9595, 0.3732, 0.2583], ["Y", 0.4688, 0.3897, 0.0266], ["O", 0.7658, 0.9422, 0.969], ["B", 0.6615, 0.2294, 0.8762], ["B", 0.4589, 0.7171, 0.0998], ["O", 0.5518, 0.8336, 0.3164], ["Y", 0.2414, 0.5452, 0.5606], ["B", 0.3693, 0.7784, 0.6636], ["O", 0.5582, 0.0722, 0.143], ["O", 0.0826, 0.214, 0.297], ["Y", 0.4223, 0.0351, 0.2868], ["O", 0.5102, 0.6082, 0.0592], ["Y", 0.6926, 0.5732, 0.1597], ["Y", 0.1423, 0.8874, 0.4857], ["O", 0.7833, 0.2254, 0.863], ["O", 0.8192, 0.1163, 0.5909], ["O", 0.1295, 0.2349, 0.8304], ["Y", 0.2136, 0.8351, 0.1247], ["O", 0.019, 0.8862, 0.1844], ["O", 0.7949, 0.3237, 0.3673], ["Y", 0.2162, 0.2139, 0.1375], ["Y", 0.96, 0.237, 0.972], ["Y", 0.0487, 0.3628, 0.7146], ["O", 0.6092, 0.3394, 0.8937], ["O", 0.3095, 0.0238, 0.1231], ["O", 0.1053, 0.5294, 0.8672], ["O", 0.0416, 0.5395, 0.6013], ["O", 0.6078, 0.0137, 0.5869], ["Y", 0.146, 0.7298, 0.8267], ["O", 0.8709, 0.5275, 0.1858], ["Y", 0.1949, 0.523, 0.0598], ["O", 0.7947, 0.859, 0.6716], ["B", 0.9845, 0.553, 0.8554], ["O", 0.2765, 0.8991, 0.3303], ["B", 0.9311, 0.1376, 0.5462], ["Y", 0.1747, 0.223, 0.4695], ["Y", 0.441, 0.3518, 0.3164], ["Y", 0.6727, 0.9052, 0.1364], ["O", 0.9284, 0.5612, 0.4226], ["Y", 0.637, 0.7388, 0.6556], ["O", 0.913, 0.4525, 0.8493], ["O", 0.3165, 0.1995, 0.3229], ["Y", 0.928, 0.7224, 0.6156], ["Y", 0.6926, 0.2092, 0.2355], ["Y", 0.3304, 0.2762, 0.789], ["Y", 0.9512, 0.7065, 0.2633], ["O", 0.2257, 0.3592, 0.6306], ["O", 0.0508, 0.0965, 0.0687], ["O", 0.2197, 0.0605, 0.576], ["O", 0.4904, 0.6273, 0.5467], ["O", 0.0798, 0.3591, 0.0836], ["O", 0.3291, 0.0555, 0.8112], ["O", 0.097, 0.4305, 0.4263], ["O", 0.6948, 0.7726, 0.4616], ["O", 0.1128, 0.6592, 0.1646], ["O", 0.7321, 0.3615, 0.6224], ["O", 0.7731, 0.0196, 0.2843], ["Y", 0.6225, 0.2156, 0.554], ["B", 0.0219, 0.5094, 0.4795], ["O", 0.9526, 0.0521, 0.8413], ["O", 0.3488, 0.8421, 0.5625], ["Y", 0.7678, 0.0266, 0.7864], ["O", 0.3012, 0.6813, 0.7031], ["O", 0.3718, 0.7125, 0.1844], ["O", 0.5905, 0.3809, 0.1854], ["O", 0.3663, 0.461, 0.8767], ["Y", 0.9596, 0.9304, 0.9963], ["Y", 0.4183, 0.0226, 0.643], ["O", 0.7768, 0.749, 0.1752], ["O", 0.0031, 0.2278, 0.5852], ["O", 0.8657, 0.2276, 0.1468], ["O", 0.9513, 0.6679, 0.8309], ["O", 0.4973, 0.8217, 0.0461], ["O", 0.1914, 0.6946, 0.4538], ["O", 0.0884, 0.8477, 0.6751], ["O", 0.4502, 0.215, 0.6437], ["O", 0.6116, 0.6159, 0.8064], ["O", 0.4592, 0.8162, 0.739], ["Y", 0.4344, 0.6455, 0.869], ["Y", 0.3697, 0.7324, 0.3771], ["O", 0.2719, 0.695, 0.9707], ["O", 0.3225, 0.4005, 0.1602], ["O", 0.5511, 0.1865, 0.3726], ["O", 0.5971, 0.1254, 0.8611], ["Y", 0.7847, 0.9495, 0.4768], ["O", 0.5496, 0.427, 0.4767], ["Y", 0.1337, 0.0332, 0.7714], ["Y", 0.7272, 0.4651, 0.777], ["Y", 0.4398, 0.0468, 0.979], ["B", 0.6252, 0.7457, 0.366], ["O", 0.619, 0.6259, 0.3322], ["O", 0.135, 0.8906, 0.9285], ["O", 0.3695, 0.2277, 0.9866], ["O", 0.95, 0.8183, 0.4448], ["B", 0.4795, 0.5257, 0.4822], ["O", 0.9753, 0.0585, 0.461], ["O", 0.7751, 0.5996, 0.6298], ["Y", 0.964, 0.0699, 0.2497], ["Y", 0.744, 0.4827, 0.4703], ["O", 0.3738, 0.5174, 0.414]]}, "structure_after_r2scan": {"lattice_angstrom": [[11.463, -0.077, -0.028], [-0.077, 10.933, -0.216], [-0.028, -0.216, 11.092]], "sites_fractional": [["Y", 0.9617, 0.3685, 0.2613], ["Y", 0.4754, 0.3775, 0.0255], ["O", 0.7428, 0.9385, 0.9522], ["B", 0.6805, 0.2787, 0.9235], ["B", 0.4523, 0.7077, 0.1009], ["O", 0.547, 0.8095, 0.3011], ["Y", 0.2371, 0.5364, 0.5499], ["B", 0.3726, 0.7723, 0.6571], ["O", 0.5557, 0.0599, 0.1484], ["O", 0.0823, 0.2093, 0.2966], ["Y", 0.419, 0.0305, 0.2862], ["O", 0.5076, 0.5984, 0.0639], ["Y", 0.7003, 0.5479, 0.1322], ["Y", 0.1451, 0.8843, 0.4837], ["O", 0.7809, 0.233, 0.8752], ["O", 0.8131, 0.1248, 0.577], ["O", 0.1186, 0.2307, 0.8279], ["Y", 0.2028, 0.8397, 0.1104], ["O", 0.0035, 0.8754, 0.1554], ["O", 0.7978, 0.3197, 0.3684], ["Y", 0.2159, 0.2143, 0.1421], ["Y", 0.9669, 0.2264, 0.9752], ["Y", 0.0452, 0.3676, 0.7203], ["O", 0.672, 0.4054, 0.956], ["O", 0.3133, 0.0205, 0.1198], ["O", 0.1032, 0.5288, 0.8729], ["O", 0.042, 0.5442, 0.6053], ["O", 0.6057, 0.0224, 0.6513], ["Y", 0.153, 0.7188, 0.8172], ["O", 0.8724, 0.5177, 0.1827], ["Y", 0.2082, 0.5236, 0.0663], ["O", 0.8093, 0.8707, 0.6609], ["B", 0.9855, 0.5569, 0.8709], ["O", 0.2714, 0.899, 0.328], ["B", 0.9237, 0.1506, 0.5355], ["Y", 0.1672, 0.2156, 0.4718], ["Y", 0.445, 0.3459, 0.3202], ["Y", 0.6644, 0.8895, 0.1246], ["O", 0.9282, 0.5605, 0.4258], ["Y", 0.6407, 0.7636, 0.6552], ["O", 0.9128, 0.458, 0.8532], ["O", 0.3162, 0.1966, 0.3313], ["Y", 0.9301, 0.7253, 0.6017], ["Y", 0.6943, 0.1974, 0.2393], ["Y", 0.3173, 0.2752, 0.7895], ["Y", 0.946, 0.7004, 0.2443], ["O", 0.2171, 0.3568, 0.6322], ["O", 0.069, 0.0989, 0.0671], ["O", 0.2121, 0.0583, 0.5829], ["O", 0.5095, 0.6421, 0.5383], ["O", 0.0851, 0.3627, 0.0897], ["O", 0.324, 0.0487, 0.8154], ["O", 0.096, 0.4328, 0.4246], ["O", 0.6862, 0.79, 0.4569], ["O", 0.1116, 0.6588, 0.1609], ["O", 0.7211, 0.3708, 0.6314], ["O", 0.7756, 0.0038, 0.2726], ["Y", 0.6164, 0.2164, 0.5687], ["B", 0.0209, 0.5111, 0.4815], ["O", 0.944, 0.0369, 0.8498], ["O", 0.3495, 0.8377, 0.5571], ["Y", 0.765, 0.0392, 0.7833], ["O", 0.3085, 0.6708, 0.6934], ["O", 0.3575, 0.7028, 0.1751], ["O", 0.5901, 0.3659, 0.1937], ["O", 0.3833, 0.4543, 0.8706], ["Y", 0.9244, 0.8653, 0.97], ["Y", 0.4101, 0.0203, 0.6495], ["O", 0.789, 0.7383, 0.1182], ["O", 0.9903, 0.2471, 0.5754], ["O", 0.8677, 0.2156, 0.147], ["O", 0.9534, 0.6774, 0.8594], ["O", 0.4892, 0.811, 0.0421], ["O", 0.1898, 0.6889, 0.4471], ["O", 0.0886, 0.8393, 0.6711], ["O", 0.4431, 0.217, 0.6511], ["O", 0.6187, 0.6433, 0.8076], ["O", 0.4558, 0.8179, 0.7366], ["Y", 0.4426, 0.6491, 0.8686], ["Y", 0.3625, 0.7287, 0.3687], ["O", 0.2742, 0.695, 0.9608], ["O", 0.3331, 0.4008, 0.1656], ["O", 0.5539, 0.1717, 0.383], ["O", 0.581, 0.2093, 0.9346], ["Y", 0.8042, 0.9482, 0.4635], ["O", 0.551, 0.4288, 0.4801], ["Y", 0.1252, 0.0231, 0.7876], ["Y", 0.7351, 0.4941, 0.7793], ["Y", 0.4403, 0.0563, 0.982], ["B", 0.6285, 0.7384, 0.359], ["O", 0.6543, 0.6199, 0.3211], ["O", 0.1181, 0.8773, 0.9266], ["O", 0.35, 0.2283, 0.987], ["O", 0.9531, 0.8187, 0.4296], ["B", 0.4866, 0.5323, 0.4854], ["O", 0.9747, 0.0657, 0.4549], ["O", 0.7755, 0.6141, 0.6262], ["Y", 0.9659, 0.0621, 0.2301], ["Y", 0.7422, 0.4834, 0.4672], ["O", 0.3804, 0.5201, 0.4188]]}, "run_times": ["r²SCAN and HSE06 on the channel's crystal in our DFT code (4 atoms): 11 s on 16 vCPUs (Intel Xeon).", "melt, quench and vibrations of the glass with PET-MAD, 6 runs (100 atoms): 907 to 968 s each on 4 vCPUs (Intel Xeon).", "r²SCAN relaxation of the glass in our DFT code, 6 runs (100 atoms): 92 to 464 s each on 16 vCPUs (AMD EPYC, Intel Xeon).", "levels of the glass in our DFT code, once with HSE06 and twice with dielectric-dependent PBE0, 6 runs (100 atoms): 196 to 310 s each on 16 vCPUs (AMD EPYC, Intel Xeon).", "melt and quench of the insulator on the channel with PET-MAD, 10 runs (287 atoms): 517 to 1,696 s each on 16 vCPUs (AMD EPYC, Intel Xeon).", "r²SCAN relaxation of the stack in our DFT code, 10 runs (377 atoms): 477 to 1,384 s each on 16 vCPUs (Intel Xeon)."]}